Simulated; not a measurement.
{"formula": "SrAl2O4", "space_group": "P6_3", "property": "point defect", "of": {"defect": "N on O's site", "site": ["O", "6c", 0.2081, 0.418, 0.8214]}, "method": {"name": "r²SCAN supercell at one k-point, searched from several starting structures in PBEsol, corrected for its size, and set against HSE06's band edges", "program": "VASP 6.6.1, with our DFT code for the band edges and the permittivity, and pydefect 0.10.1 for the correction", "known_error": "Twenty-four acceptors' levels were 0.26 eV from measured ones on average, and mostly too deep; formation energies were 0.5 eV off for Schottky and Frenkel pairs, nearly all in halides, and a like calculation of neutral oxygen vacancies was 0.8 eV off."}, "notes": ["Each charge's spin was chosen at a k-point that splits degenerate levels, and in PBEsol unless another came close there, so a higher one may be the true one. Only the nearest neighbours are listed, so longer bonds may be left out.", "The remaining notes are on the crystal's structure and ground state.", "A real form can lie above another if it is made at high pressure or temperature. DFT can also misrank two forms, as r²SCAN puts rutile above anatase, and hcp Co above bcc.", "The gap in r²SCAN is typically 20 to 30% too narrow, by our tests."], "caution": "Some of these results are doubtful; see the notes after them.", "structure": {"cell": {"a": 8.905, "c": 8.401}, "sites": [["Sr", "2a", 0, 0, 0], ["Sr", "2b", "1/3", "2/3", 0.0163], ["Sr", "2b", "1/3", "2/3", 0.478], ["Al", "6c", 0.016, 0.3391, 0.3122], ["Al", "6c", 0.0201, 0.3364, 0.7045], ["O", "6c", 0.0935, 0.5514, 0.2397], ["O", "6c", 0.0948, 0.3677, 0.5079], ["O", "6c", 0.1113, 0.231, 0.2202], ["O", "6c", 0.2081, 0.418, 0.8214]], "relaxed_in": "r²SCAN", "starting_structure": "a calculated one from the Materials Project"}, "values": {"stable_charges": null, "transition_levels": null, "formation_energy_with_fermi_level_at_valence_band_top_eV": null, "formation_energy_with_fermi_level_in_mid_gap_eV": null}, "ground_state": {"method": "r²SCAN", "program": "our DFT code", "energy_above_hull_meV_per_atom": 7, "magnetic_order": "none"}, "notes_on_the_results": {"notes": ["Charges from +3 to −1 were calculated, in a supercell of 126 atoms whose images lie 12.2 Å apart. There, at one mean-value k-point, away from Γ, VASP relaxed 20 defect structures with PBEsol, and then, with r²SCAN, the best at each charge that the defect held. A relaxation stops, often at its first step in the second functional, once it is predicted to gain under 4 meV more in the first or 8 meV in the second, and that gain is counted. One that runs out of steps may have up to 50 meV left. The size correction (after Kumagai and Oba) uses a static permittivity of 10.0 to 10.1 by axis. Of three sites it is on the one that is lowest at a charge of −1, by 0.03 and 0.04 eV in PBEsol. Its other charges were started only there, and on another site its levels may differ. Of the four sites that O has, only three were calculated.", "The band edges are HSE06's, by our DFT code, 5.8 eV apart. Aligned by the mean electrostatic potential, HSE06's valence-band top lies 0.81 eV below r²SCAN's, and its conduction-band bottom 0.21 eV above r²SCAN's, whose gap is 4.80 eV with the supercell's settings. Unless it is said below, a deep level stays put while those edges move, so its depth changes by that edge's shift.", "The defect's levels aren't settled, since at a charge of +2 a run didn't finish or didn't settle.", "The study goes on without counting those runs of the defect, so none of the numbers below is settled. As the Fermi level rises through the gap, the defect's charge goes from +3 to 0, then −1. (+3/0) lies 1.56 eV above the valence-band top and 4.27 eV below the conduction-band bottom. It takes more than one electron at once (negative U), and there the charge +2 lies 0.17 eV higher and +1 lies 0.35 eV higher. (0/−1) lies 3.07 eV above the valence-band top and 2.76 eV below the conduction-band bottom. A missing state could only deepen the acceptor level.", "At a charge of −1, it has 2 Al at 1.78 Å and 1 Sr at 2.44 Å, where O had 2 Al at 1.75 Å and 1 Sr at 2.52 Å, and lies 0.3 Å off the site. At a charge of 0, with one unpaired electron and 83% of the atoms' spin on one N, it has 2 Al at 1.84 Å and 1 Sr at 2.56 Å, where O had 2 Al at 1.75 Å and 1 Sr at 2.52 Å. At a charge of +3, with two unpaired electrons and 94% of the atoms' spin on one N and one O, it has 1 O at 1.25 Å, where O had 2 Al at 1.75 Å and 1 Sr at 2.52 Å (of which 1 Sr is now 2.96 Å away and 2 Al are now 1.99 to 3.12 Å away), and lies 0.4 Å off the site, and one Al atom has moved 2.1 Å off its site.", "Formation energy, not settled: 2.27 eV with the Fermi level in mid-gap (−2.40 eV at the valence-band top and −0.48 eV at the conduction-band bottom), under the conditions of growth that favour the defect most, with chemical potentials, counted from the elements at 0 K, of −1.03 eV for N and −4.14 eV for O, in equilibrium with N₂ gas at 1000 K and 1 bar, solid Sr₃Al₄O₉ (structure by analogy), solid Sr₂Al₆O₁₁ from the Materials Project and solid AlN from the Materials Project. Where the energy is below zero, the defect would form until it had moved the Fermi level.", "At a charge of −1 the defect can capture a hole from the valence-band top, which frees 3.07 eV. Its luminescence isn't settled, since its levels aren't, so these numbers are only for information. The atoms then move, by 4.9 amu^½ Å in mass-weighted distance, and give 1.34 eV to phonons, so the emission peaks at 1.73 eV. Of that relaxation, 0.44 eV is the correction for the cell's size, mostly for the ions' polarisation beyond it. The motion and its forces are only those within the cell. By the forces that set off that motion, the phonons' mean energy is 63 meV, and so the Huang–Rhys factor is 21. That makes the band 0.68 eV wide at half its height in the cold, and 0.75 eV at 300 K. The two states' parabolas cross 0.56 eV up, which is the classical barrier to capture without light. Any error in HSE06's gap passes into these energies.", "At a charge of +3 and +2 at least one starting structure didn't settle, or rearranged the whole cell, and is left out.", "The remaining notes are on the crystal's structure and ground state.", "The crystal lies 7 meV per atom above another structure of this formula, a measured one (COD 2002284) in space group P2_1."]}, "run_times": {"this_property": ["Our DFT code, r²SCAN single point (42 atoms, 3×3×3 k-mesh): 24 s on 4 vCPUs (AMD EPYC).", "Our DFT code, HSE06 single point (42 atoms, 3×3×3 k-mesh): 2.6 min on 16 vCPUs (AMD EPYC).", "Our DFT code, r²SCAN single point with band energies (42 atoms, 4×4×4 k-mesh, bands at 4 k-points): 15 s on 16 vCPUs (AMD EPYC).", "Our DFT code, r²SCAN DFPT Γ-point phonons, permittivity and Born charges with their ground state (42 atoms, 3×3×3 k-mesh, further k-points of its own for the field's response): 3.4 min on 16 vCPUs (AMD EPYC).", "pydefect, finite-size charge corrections, 21 runs: 2 to 6 s each on 4 vCPUs, summing to 62 s.", "Its runs, timed or not, include those on the perfect crystal, and any on an element, but not those behind its hull of competing phases."]}}